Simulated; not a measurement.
{"reaction": "Ga(OEt)3 + H2S → Ga(OEt)2(SH) + EtOH", "what": "Exchange of OEt in triethoxogallium with H2S, in the gas", "ligands": {"OEt": "ethoxo", "SH": "sulfanyl"}, "about": "Each species is calculated as one uncharged molecule in vacuum, in its lowest form found, whatever its form in a real solid, liquid or vapour. Molecules are chosen to fill series, and some have never been made.", "series": ["Exchange of OEt in M(OEt)3 with H2S, in the gas", "Exchange of X in GaX3 with H2S, in the gas", "Exchange of OEt in Ga(OEt)3 with a co-reactant, in the gas"], "method": {"program": "The DFT code, in Gaussian basis sets, with all electrons and scalar relativity (X2C).", "structures": "Shapes, conformers and spins were searched with the learned potential OrbMol-v2. The lowest few of each spin were then relaxed in PBE0-D3(BJ), which also gave the harmonic vibrations. That used x2c-TZVPPall on C and H, and the energies' basis on other atoms.", "energies": "Single points on those structures, each with a search for lower electronic states, in x2c-TZVPPall (quadruple zeta from K on) with added diffuse functions, and with no counterpoise correction. Open shells are unrestricted, and so is a singlet where that lowers it. Each species has the spin that is lowest in ωB97M-V, which is the main method. ωB97M(2) is a double hybrid.", "CCSD(T)": "On restricted Hartree–Fock orbitals, in x2c-TZVPPall, plus MP2's change on going to x2c-QZVPPall with added diffuse functions. Hf to Hg instead have cc-pwCVTZ-PP and cc-pwCVQZ-PP, with core potentials. The valence is correlated, with any shells just under it, and the rest is frozen. It isn't extrapolated to a complete basis.", "thermal_terms": "An ideal gas at 1 bar, of rigid rotors with PBE0-D3(BJ)'s unscaled harmonic vibrations. The entropy of modes under about 100 cm⁻¹ is damped by Grimme's formula. Only one conformer counts, so entropies and free energies of floppy molecules are rough. All the methods share these terms, and the spin–orbit shift.", "charges_and_bond_orders": "Intrinsic charges and spin populations come from the DFT code's own form of intrinsic atomic orbitals, and bond orders are Wiberg–Mayer indices in similar orbitals.", "spin_orbit_coupling": "Only degenerate radicals' first-order lowering is counted, from their PBE0 orbitals, or for a free atom from the DFT code's built-in PBE atom."}, "check_against_measurements": "This reaction counts as unchecked, as the check had too few cases like it. On 30 measured exchange enthalpies (nearly all the mean, per ligand, of replacing all of a centre's halides, methyls or hydrides with HF or water), ωB97M-V is off by a mean of 5 kJ/mol (11%), and passes the marks that were set beforehand.", "check_of_the_search": "Of 139 random reactions that were searched again, with 2.5 times the effort and other random starts, 0 of 263 species and 2 of 32 saddles came out over 4 kJ/mol lower. The largest fall in a barrier was 41 kJ/mol (13%). The reaction enthalpies moved by a mean of 0.1 kJ/mol (0.04%). That leaves out 1 whose repeat hadn't ended.", "products_less_reactants": {"enthalpy_at_298_K_kJ_per_mol": {"ωB97M-V": -32.9, "PBE0-D3(BJ)": -39.8, "r²SCAN-D4": -33.5, "ωB97M(2)": -31.3, "CCSD(T)": -29.8}, "agreement": "The 5 values agree on its sign. They span 10 kJ/mol, or 30% of ωB97M-V's.", "its_parts_kJ_per_mol": {"ωB97M-V electronic energy": -41.1, "spin–orbit shift": 0.0, "PBE0-D3(BJ) zero-point energy": 10.5, "heating to 298 K": -2.3}, "PBE0-D3(BJ)_entropy_at_298_K_J_per_mol_K": 30, "ωB97M-V_Gibbs_energy_at_1_bar_kJ_per_mol": {"298 K": -42, "500 K": -50, "700 K": -58}, "D3(BJ)_dispersion's_part_of_PBE0's_value_kJ_per_mol": 2.0}, "barrier": {"path": "One step, in the reactant's spin, in which one molecule of the co-reactant binds to the centre, and passes a hydrogen to the leaving ligand's donor atom. No other mechanism was searched, and one may be faster. Any complex of the two reactants isn't calculated here. Where a Lewis acid meets a base such as NH3 or H2O, the barrier from their complex can be higher by 100 kJ/mol or more.", "search": "It's the lowest found in 48 tries with the learned potential OrbMol-v2, refined in PBE0-D3(BJ). Only the potential's own saddle, which lies close by, was followed downhill to both sides.", "check_against_measurements": "This kind of step is unchecked, as the check had no such case. A check on 9 measured activation energies (of β-hydride elimination from alkyls of B, Al and Ga, and of the decay of SiH4, Si2H6 and GeH4) missed its marks, as only 5 gave a saddle in PBE0. With ωB97M-V added for such saddles, 9 of the same cases give one, and ωB97M-V is off by a mean of 10 kJ/mol (6.3%), and most on Si2H6, whose saddle lies under its products. Its changes between like molecules are 83% off, and too few are clear for a verdict.", "notes": ["The saddle lies below the separate reactants, which first bind to each other."], "from_the_separate_reactants_to_the_saddle_without_tunnelling": {"enthalpy_at_298_K_kJ_per_mol": {"ωB97M-V": -18.8, "PBE0-D3(BJ)": -33.0, "r²SCAN-D4": -36.1, "ωB97M(2)": -17.7, "CCSD(T)": -17.5}, "agreement": "The 5 values agree on its sign. They span 19 kJ/mol, or 99% of ωB97M-V's.", "its_parts_kJ_per_mol": {"ωB97M-V electronic energy": -16.5, "spin–orbit shift": 0.0, "PBE0-D3(BJ) zero-point energy": 1.8, "heating to 298 K": -4.0}, "PBE0-D3(BJ)_entropy_at_298_K_J_per_mol_K": -155, "ωB97M-V_Gibbs_energy_at_1_bar_kJ_per_mol": {"298 K": 27, "500 K": 59, "700 K": 91}, "D3(BJ)_dispersion's_part_of_PBE0's_value_kJ_per_mol": -14.6}, "saddle_in_PBE0-D3(BJ)": {"imaginary_wavenumber_cm⁻¹": 490, "breaking": [{"bond": "S–H", "length_Å": 1.48, "order": 0.68}, {"bond": "Ga–O", "length_Å": 1.873, "order": 0.58}], "forming": [{"bond": "O–H", "length_Å": 1.464, "order": 0.23}, {"bond": "Ga–S", "length_Å": 2.486, "order": 0.49}], "moving_hydrogen's_intrinsic_charge_e": 0.23, "centre's_intrinsic_charge_e": 1.09, "atoms_Å": "Ga 0.000 0.000 0.000; C -0.199 3.277 0.727; C 1.141 2.590 0.595; O 1.054 1.221 0.951; H -0.927 2.840 0.038; H -0.583 3.183 1.744; H -0.110 4.338 0.486; H 1.513 2.690 -0.431; H 1.872 3.053 1.264; C -2.443 0.756 -2.186; C -1.152 0.049 -2.538; O -0.076 0.451 -1.720; H -3.244 0.462 -2.869; H -2.315 1.838 -2.254; H -2.756 0.502 -1.171; H -0.868 0.281 -3.570; H -1.302 -1.038 -2.486; C -1.393 -0.216 3.133; C -1.329 -1.302 2.080; O -1.393 -0.792 0.769; H -2.301 0.376 3.010; H -1.397 -0.651 4.135; H -0.534 0.453 3.054; H -2.178 -1.985 2.197; H -0.422 -1.908 2.224; S 2.101 -1.268 0.398; H 2.045 0.152 0.810; H 2.498 -0.958 -0.847"}}, "rates": {"method": "Transition-state theory for this one path, with no tunnelling or recrossing, for a free precursor molecule in 100 Pa of the co-reactant. It's capped where the step or its reverse would outrun the collisions of hard spheres 5 Å across. Where the two bind by over about 90 kJ/mol, most of the precursor can be held as their complex, and reacts more slowly than this. It's the forward rate alone, in the high-pressure limit, so a small molecule at a reactor's pressure can be far slower, and a surface far faster. The rates aren't checked against measurements, and an error of 10 kJ/mol changes one 8-fold at 300 °C. The methods share their entropies, whose error can be tenfold too, and isn't in the spread.", "200 °C": {"log10_of_the_rate_per_s": {"ωB97M-V": 3.9, "PBE0-D3(BJ)": 5.5, "r²SCAN-D4": 5.8, "ωB97M(2)": 3.8, "CCSD(T)": 3.8}, "spread_across_methods_in_powers_of_ten": 2.1, "in_ωB97M-V": {"set_by": "the saddle", "ΔH_kJ_per_mol": -18, "log10_of_the_prefactor_of_exp(−ΔH/RT)_per_s": 1.9}}, "300 °C": {"log10_of_the_rate_per_s": {"ωB97M-V": 3.6, "PBE0-D3(BJ)": 4.9, "r²SCAN-D4": 5.2, "ωB97M(2)": 3.5, "CCSD(T)": 3.5}, "spread_across_methods_in_powers_of_ten": 1.7, "in_ωB97M-V": {"set_by": "the saddle", "ΔH_kJ_per_mol": -17, "log10_of_the_prefactor_of_exp(−ΔH/RT)_per_s": 2.0}}, "400 °C": {"log10_of_the_rate_per_s": {"ωB97M-V": 3.4, "PBE0-D3(BJ)": 4.5, "r²SCAN-D4": 4.8, "ωB97M(2)": 3.4, "CCSD(T)": 3.3}, "spread_across_methods_in_powers_of_ten": 1.4, "in_ωB97M-V": {"set_by": "the saddle", "ΔH_kJ_per_mol": -17, "log10_of_the_prefactor_of_exp(−ΔH/RT)_per_s": 2.2}}}, "species": [{"species": "Ga(OEt)3", "name": "triethoxogallium", "formula": "C6H15GaO3", "spin": "singlet", "starts_relaxed": {"by the learned potential": 48, "by DFT, until clearly higher": 3}, "in_PBE0-D3(BJ)": {"bonds_to_the_centre": [{"ligand": "OEt", "count": 3, "distances_Å": {"Ga–O": 1.766}, "bond_order": 0.85, "relaxed_force_constant_N_per_m": 379, "ligand's_intrinsic_charge_e": -0.41}], "angles_degrees": {"O–Ga–O": [120]}, "centre's_charge_e": {"intrinsic": 1.22, "Bader": 1.87}, "dipole_moment_D": 0.41, "highest_filled_level_eV": -7.79, "orbital_gap_eV": 7.15, "zero_point_energy_kJ_per_mol": 554.2, "entropy_at_298_K_J_per_mol_K": 499, "strongest_harmonic_infrared_bands_[cm⁻¹,km/mol]": [[651, 171], [1102, 207], [1134, 480], [3016, 190], [3117, 99]], "atoms_Å": "Ga 0.000 0.000 0.000; C 0.757 3.216 0.388; C 1.743 2.085 0.581; O 1.120 0.896 1.030; H 0.044 2.974 -0.404; H 0.208 3.407 1.312; H 1.275 4.134 0.100; H 2.293 1.908 -0.351; H 2.479 2.354 1.344; C -2.602 0.003 -2.071; C -1.167 -0.161 -2.519; O -0.254 0.510 -1.671; H -3.284 -0.476 -2.778; H -2.864 1.061 -2.005; H -2.755 -0.461 -1.093; H -1.033 0.268 -3.517; H -0.920 -1.227 -2.591; C -1.247 -0.900 2.939; C -0.645 -1.874 1.952; O -0.800 -1.452 0.610; H -2.304 -0.738 2.722; H -1.160 -1.282 3.959; H -0.726 0.061 2.898; H -1.145 -2.845 2.028; H 0.414 -2.037 2.187"}}, {"species": "H2S", "name": "hydrogen sulfide", "formula": "H2S", "smiles": "S", "spin": "singlet"}, {"species": "Ga(OEt)2(SH)", "name": "diethoxo(sulfanyl)gallium", "formula": "C4H11GaO2S", "spin": "singlet", "starts_relaxed": {"by the learned potential": 40, "by DFT, until clearly higher": 3}, "in_PBE0-D3(BJ)": {"bonds_to_the_centre": [{"ligand": "OEt", "count": 2, "distances_Å": {"Ga–O": 1.771}, "bond_order": 0.83, "relaxed_force_constant_N_per_m": 371, "ligand's_intrinsic_charge_e": -0.42}, {"ligand": "SH", "count": 1, "distances_Å": {"Ga–S": 2.177}, "bond_order": 1.07, "relaxed_force_constant_N_per_m": 225, "ligand's_intrinsic_charge_e": -0.19}], "angles_degrees": {"O–Ga–O": [118], "O–Ga–S": [120, 122]}, "centre's_charge_e": {"intrinsic": 1.0, "Bader": 1.67}, "dipole_moment_D": 0.73, "highest_filled_level_eV": -7.68, "orbital_gap_eV": 6.84, "zero_point_energy_kJ_per_mol": 394.2, "entropy_at_298_K_J_per_mol_K": 464, "strongest_harmonic_infrared_bands_[cm⁻¹,km/mol]": [[647, 78], [1101, 133], [1130, 230], [1139, 88], [3117, 77]], "atoms_Å": "Ga 0.000 0.000 0.000; C 0.260 -2.236 2.633; C 0.732 -0.800 2.560; O -0.122 -0.002 1.766; H 0.281 -2.704 1.645; H 0.904 -2.821 3.294; H -0.761 -2.282 3.014; H 0.740 -0.357 3.560; H 1.766 -0.765 2.190; C -3.266 0.656 0.258; C -2.234 1.628 -0.268; O -1.154 0.974 -0.911; H -3.635 0.018 -0.547; H -4.114 1.191 0.690; H -2.836 0.024 1.040; H -2.683 2.287 -1.017; H -1.872 2.264 0.549; S 1.566 -1.095 -1.044; H 1.134 -0.653 -2.237"}}, {"species": "EtOH", "name": "ethanol", "formula": "C2H6O", "smiles": "CCO", "spin": "singlet"}], "run_times": ["search over shapes, conformers and spins, with the learned potential OrbMol-v2, 4 runs (3 to 25 atoms): 17 to 188 s each on 4 vCPUs (AMD EPYC, Intel Xeon).", "PBE0-D3(BJ) relaxations and vibrations, in the DFT code, 2 runs (19 to 25 atoms): 339 to 454 s each on 8 vCPUs (AMD EPYC).", "single points in four functionals, with PBE0's charges and bond orders, in the DFT code, 2 runs (19 to 25 atoms): 156 to 186 s each on 8 vCPUs (AMD EPYC).", "PBE0-D3(BJ) relaxations and vibrations, in the DFT code, 2 runs (3 to 9 atoms): 8 to 13 s each on 4 vCPUs (AMD EPYC).", "single points in four functionals, with PBE0's charges and bond orders, in the DFT code, 2 runs (3 to 9 atoms): 10 to 28 s each on 4 vCPUs (AMD EPYC).", "CCSD(T) in a triple-zeta basis, and MP2 in a quadruple-zeta one, in the DFT code, 2 runs (25 to 28 atoms): 36 to 48 s each on one H200.", "CCSD(T) in a triple-zeta basis, and MP2 in a quadruple-zeta one, in the DFT code (3 atoms): 7 s on 4 vCPUs (AMD EPYC).", "CCSD(T) in a triple-zeta basis, and MP2 in a quadruple-zeta one, in the DFT code (19 atoms): 466 s on 16 vCPUs (AMD EPYC).", "CCSD(T) in a triple-zeta basis, and MP2 in a quadruple-zeta one, in the DFT code (9 atoms): 7 s on 8 vCPUs (AMD EPYC).", "search for the saddle point, with the learned potential OrbMol-v2 (28 atoms): 1,214 s on 4 vCPUs (AMD EPYC).", "PBE0-D3(BJ) saddle search and vibrations, in the DFT code (28 atoms): 160 s on 16 vCPUs (AMD EPYC).", "single points in four functionals, with PBE0's charges and bond orders, in the DFT code (28 atoms): 127 s on 16 vCPUs (AMD EPYC)."]}